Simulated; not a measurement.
{"series": "CuI* + H* → Cu* + HI* on θ-CuAl₂(001)", "what_changes": "the layer that covers the face", "about": "These values are gathered from the members' own records, and the series may have further members that aren't given here. A pair of members is compared in the methods that have both. The methods disagree on it if two put it in opposite orders, each by more than any stated margin, and it's otherwise too close to tell if one is within that margin. Signs are counted likewise. A percentage is null where the mean size is within the margin. Agreement between methods doesn't show that they're right.", "quantities": [{"quantity": "the top above the reactants, in eV", "methods_and_checks": ["Plane-wave PAW DFT. rev-vdW-DF2 made the structures and vibrations, from starts that learned potentials proposed, and r²SCAN+rVV10, optB88-vdW and RPBE are single points on those structures. optB88-vdW is close kin to rev-vdW-DF2, so their agreement shows little. RPBE has no dispersion, so it binds large fragments too weakly, to the slab and to each other. A star marks what is adsorbed. Energies are electronic, with no zero-point energy unless they say so. PET-MAD ran with D3 dispersion. A covered cell keeps its whole layer, and no barrier to getting through that is counted. Against 15 barriers of small molecules on Ru, Rh, Ir and NiAl, derived from measurements (three are those of functionals that match molecular beams, one of them RPBE), the mean absolute error was 0.41 eV (46% of the mean size) in rev-vdW-DF2, 0.50 (55%) in r²SCAN+rVV10, 0.35 (39%) in optB88-vdW and 0.16 (18%) in RPBE. On average rev-vdW-DF2 put the 7 from the gas 0.56 eV (77%) too low, the 5 splittings on the surface 0.29 eV (31%) too low and the 3 recombinations 0.28 eV (22%) too high. In rev-vdW-DF2, 29 differences between them of over 0.2 eV (0.87 on average) were 58% off, and 86% had the right sign. So rev-vdW-DF2 missed our pass mark (0.2 eV and 25%, with differences under 50% off and 85% right in sign). RPBE met it. Trends between faces are barely tested. No measured case had a halogen, a precursor or a large ligand, or was on Mo or a silicide. That check is of clean faces. Among spectators only two values were checked, water's binding among O on Ru and CO's barrier to burning among O on Rh (with 0.44 of a layer, against the measured 0.5), and the mean absolute error was 0.18 eV (20% of the mean size) in rev-vdW-DF2, 0.33 (37%) in r²SCAN+rVV10, 0.18 (21%) in optB88-vdW and 0.27 (30%) in RPBE. These are too few for a pass."], "members": [{"member": "none", "note": "On the lowest proposed path DFT couldn't converge this step's saddle, so the barrier is only an estimate, which may be too high or too low.", "rev-vdW-DF2": 1.81, "r²SCAN+rVV10": 1.99, "optB88-vdW": 1.87, "RPBE": 1.76}, {"member": "H*, 28 in the cell, or 19.2 a nm²", "note": "On the lowest proposed path DFT couldn't converge this step's saddle, so the barrier is only an estimate, which may be too high or too low. Its own record lists doubts. ", "r²SCAN+rVV10": 2.04, "optB88-vdW": 1.81, "RPBE": 1.72}]}]}